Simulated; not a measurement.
{"material": "amorphous Ge₄₈Si₁₂Se₄₀", "nominal_atomic_percent": {"Ge": 48.0, "Se": 40.0, "Si": 12.0}, "how_its_cells_were_made": "A learned potential (a NEP) cooled 6 melts of about 100 atoms (starting temperature 1200 K) at 0.7 K/ps, under 0.3 GPa, and another, PET-MAD, annealed them. VASP, in r²SCAN+rVV10 without spin, then relaxed each glass's atoms and volume at 0 K. The melts were cooled under a load, which was chosen to bring six trial glasses near their measured densities. So fast a quench leaves more disorder than a real glass has, and the composition may really crystallise or unmix.", "cell": "Number 4 of 6. One cell's values scatter about the glass's.", "atoms_in_the_cell": {"Ge": 48, "Se": 40, "Si": 12}, "structure": {"method": "A learned potential's quench, last relaxed in r²SCAN+rVV10 by our DFT code.", "cubic_cell_side_angstrom": 13.642, "positions_angstrom": {"Ge": [[0.45, 11.37, 10.21], [2.12, 9.52, 0.15], [5.18, 5.96, 8.21], [6.39, 1.54, 5.2], [12.43, 1.67, 3.11], [11.0, 7.33, 4.33], [4.99, 4.34, 0.76], [7.07, 10.8, 4.38], [9.27, 0.82, 11.97], [7.59, 8.56, 5.59], [5.01, 8.45, 8.82], [2.58, 12.23, 11.3], [8.84, 4.22, 13.37], [12.55, 6.29, 0.94], [0.16, 10.33, 12.51], [2.17, 12.95, 1.72], [7.29, 11.21, 12.95], [1.31, 1.1, 3.21], [2.83, 8.96, 7.72], [11.17, 13.02, 11.25], [10.66, 1.41, 5.04], [1.71, 10.61, 2.29], [2.56, 3.63, 0.27], [13.06, 10.14, 3.09], [2.24, 8.29, 5.42], [3.87, 10.63, 12.54], [13.43, 8.28, 4.72], [3.72, 0.64, 10.73], [6.86, 13.52, 9.28], [5.99, 2.8, 7.42], [5.69, 5.42, 4.43], [12.7, 12.47, 13.21], [3.41, 6.19, 5.22], [1.62, 5.08, 3.97], [7.91, 6.54, 3.59], [11.29, 8.53, 2.1], [7.22, 11.96, 7.43], [11.94, 0.85, 0.8], [1.37, 13.35, 13.1], [6.82, 2.56, 1.82], [2.65, 3.15, 2.77], [1.07, 5.55, 13.4], [3.66, 11.74, 5.45], [5.51, 9.84, 2.78], [5.08, 3.09, 3.61], [5.31, 11.24, 0.78], [5.94, 12.72, 5.4], [7.11, 13.36, 11.7]], "Se": [[3.22, 11.28, 7.78], [0.02, 4.83, 5.74], [7.18, 9.15, 11.71], [4.58, 13.24, 1.92], [8.17, 1.85, 8.61], [12.26, 12.32, 3.85], [9.58, 10.69, 13.44], [12.67, 2.48, 12.76], [7.23, 8.25, 1.77], [10.41, 11.02, 10.07], [12.41, 8.38, 12.43], [9.48, 12.3, 6.61], [4.67, 0.51, 8.56], [6.75, 5.54, 12.85], [10.13, 3.77, 5.67], [12.95, 11.16, 7.18], [7.12, 9.49, 7.99], [5.21, 4.22, 9.89], [8.24, 6.39, 9.56], [3.88, 6.97, 11.61], [4.21, 6.57, 1.62], [0.8, 7.05, 2.74], [8.72, 11.66, 2.93], [8.52, 4.48, 2.19], [5.42, 1.35, 12.29], [12.87, 1.33, 6.42], [0.65, 5.39, 10.98], [6.88, 5.19, 6.61], [9.57, 1.11, 0.67], [9.96, 8.58, 6.1], [2.02, 2.28, 10.48], [1.96, 13.61, 5.42], [12.16, 4.07, 2.44], [1.33, 8.97, 9.78], [10.79, 3.72, 9.94], [8.09, 1.19, 3.6], [11.66, 7.17, 9.1], [10.22, 6.23, 12.72], [3.06, 5.28, 7.42], [11.89, 0.47, 9.25]], "Si": [[10.3, 5.88, 10.45], [3.29, 9.86, 3.94], [8.82, 2.89, 10.75], [2.76, 7.22, 13.6], [13.36, 12.9, 5.76], [11.1, 12.2, 8.25], [4.97, 8.94, 11.23], [13.36, 7.4, 10.59], [11.69, 4.93, 4.55], [1.29, 2.01, 12.66], [9.19, 9.73, 1.86], [7.22, 4.71, 10.78]]}}, "density": {"method": "The volume that VASP's r²SCAN+rVV10 gave after the learned potential's quench.", "known_error": "It was about 4% under the measured density in 32 chalcogenide glasses and films.", "g_per_cm3": 4.57}, "thermal_conductivity": {"method": "Calculated by the harmonic theory of Allen and Feldman, in r²SCAN+rVV10 without spin, by our plane-wave PAW DFT code. That relaxed the cell's atoms again at its volume, to 0.003 eV/Å, and found its force constants by perturbation theory, at 300 eV and Γ. They were interpolated to 4×4×4 wavevectors. The long-ranged forces of the Born charges are left out in this cell, where the filled and empty levels at that k-point, which may be a defect's, lie within 0.5 eV, and the levels there are smeared by 0.05 eV. A mode's diffusivity sums its couplings to the others by the heat flux, and we gave that sum's delta function a Gaussian's standard deviation of 0.49 meV, which is four spacings of the lower half of the modes. The modes have Bose–Einstein statistics, and the structure is frozen at every temperature. Anharmonicity, the long free paths of sound waves, any electrons' heat and a film's interfaces are left out.", "known_error": "It usually reads low, and it failed its check on changes. For about 35 chalcogenide glasses and films at room temperature, it gave a median of about 0.75 of the measured value, and 0.6 to 1.15 for eight in ten. Most bulk selenides read about 0.7, as did Ge₂Sb₂Te₅, the best-measured film, while one laboratory's films and two Te-rich glasses mostly read high. It followed the changes among bulk Ge–Ga–Se glasses, but among like tellurides it did worse than assuming none. Other temperatures are unchecked, and many such glasses soften or crystallise below 600 K.", "at_300_k_w_per_m_k": 0.243, "along_x_y_and_z_at_300_k_w_per_m_k": [0.246, 0.256, 0.228], "by_temperature_w_per_m_k": {"100 K": 0.211, "150 K": 0.229, "200 K": 0.237, "250 K": 0.241, "300 K": 0.243, "400 K": 0.245, "500 K": 0.247, "600 K": 0.247}}, "run_times": ["r²SCAN+rVV10 relaxation, perturbation theory and Allen–Feldman sums in our DFT code (100 atoms): 694 s on 16 vCPUs (AMD EPYC)."]}